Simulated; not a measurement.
{"formula": "TlBeGaBr4", "space_group": "P2_1/m", "property": "band gap", "method": {"name": "HSE06, without phonons or spin–orbit coupling, but for the values that name the coupling", "program": "dft", "known_error": "In our tests on ten halides of Tl or Pb, HSE06 without spin–orbit coupling missed the measured gap by 0.3 eV on average, either way."}, "notes": ["HSE06's band edges were sought on its k-mesh, at points where the ground state's bands lie at or near their edges, and where its own levels pointed to a narrower gap. So a place that symmetry doesn't fix is usually taken from those bands, and is only rough.", "The change that spin–orbit coupling makes to the gap is from HSE06 made self-consistent with it.", "In our tests on five halides of Tl or Pb, HSE06's gap with the coupling was 0.4 to 1.0 eV narrower than the measured one.", "Coordinates of k are in the reciprocal axes of the conventional cell."], "values": {"band_gap_eV": 3.68, "gap_type": "indirect", "valence_top_at": "zone-boundary point k = (0.5, 0, 0)", "conduction_bottom_at": "near k = (0.5, 0.34, 0)", "least_direct_gap_eV": 3.8, "least_direct_gap_at": "near k = (0.5, 0.28, 0)", "band_gap_with_spin_orbit_eV": 3.53, "least_direct_gap_with_spin_orbit_eV": 3.65}, "structure": {"cell": {"a": 6.503, "b": 7.036, "c": 9.284, "beta": 110.73}, "sites": [["Tl", "2e", 0.1938, 0.25, 0.4099], ["Be", "2e", 0.6862, 0.25, 0.7867], ["Ga", "2e", 0.2827, 0.25, 0.964], ["Br", "2e", 0.8701, 0.25, 0.037], ["Br", "2e", 0.9154, 0.25, 0.6622], ["Br", "4f", 0.5228, 0.5001, 0.275]], "relaxed_in": "r²SCAN+rVV10", "starting_structure": "a calculated one from the Alexandria database"}, "ground_state": {"method": "r²SCAN+rVV10", "program": "dft", "energy_above_hull_meV_per_atom": 44, "band_gap_eV": 3.18, "band_gap_with_spin_orbit_eV": 3.04, "magnetic_order": "none"}, "run_times": {"this_property": ["HSE06 single point with band energies, 2 runs (14 atoms): 12 s (12 k-points, bands at 3 k-points) and 16 s (18 k-points, bands at 8 k-points) on 16 vCPUs (Intel Xeon).", "HSE06+SOC single point with band energies (14 atoms, 12 k-points, bands at 3 k-points): 2.2 min on 16 vCPUs (Intel Xeon).", "Together these used 42 vCPU-minutes."]}}